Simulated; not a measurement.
{"formula": "Ca2InAlO5", "space_group": "Cmc2_1", "property": "electric field gradients and quadrupole couplings", "method": {"name": "r²SCAN", "program": "dft", "known_error": "In our tests on 74 crystals, 83 quadrupole couplings of various elements lay typically 10% from the measured ones, and within 25% four times in five, though small ones can be far off."}, "notes": ["The gradients are for atoms at rest. Vzz is the tensor's principal value of largest size. A coupling is the size of eQVzz/h, for the isotope's tabulated quadrupole moment Q (Stone, IAEA, INDC(NDS)-0833, 2021). A site's number counts its element's sites in the structure's order.", "Spin–orbit coupling is left out, which can move the gradients at and beside In. In our tests it moved some heavy elements' by next to nothing, and Bi's in Bi₂Se₃ by over half.", "The remaining notes are on the crystal's structure and ground state.", "The gap in r²SCAN is typically 20 to 30% too narrow, by our tests."], "caution": "Some of these results are doubtful; see the notes after them.", "structure": {"cell": {"a": 3.238, "b": 12.924, "c": 10.395}, "sites": [["Ca", "4a", 0, 0.094, 0], ["Ca", "4a", 0, 0.1472, 0.372], ["In", "4a", 0, 0.2156, 0.6545], ["Al", "4a", 0, 0.4749, 0.2334], ["O", "4a", 0, 0.0447, 0.6563], ["O", "4a", 0, 0.2748, 0.0123], ["O", "4a", 0, 0.3232, 0.2845], ["O", "4a", 0, 0.3802, 0.6815], ["O", "4a", 0, 0.49, 0.8981]], "relaxed_in": "r²SCAN", "starting_structure": "a calculated one from the Alexandria database"}, "values": {"sites": {"Ca1": {"Vzz_1e21_V_per_m2": -3.73, "asymmetry": 0.07, "isotope": "43Ca", "quadrupole_coupling_size_MHz": 3.68, "highest_NQR_line_MHz": 0.788}, "Ca2": {"Vzz_1e21_V_per_m2": 2.36, "asymmetry": 0.18, "isotope": "43Ca", "quadrupole_coupling_size_MHz": 2.33, "highest_NQR_line_MHz": 0.497}, "In": {"Vzz_1e21_V_per_m2": 5.65, "asymmetry": 0.51, "isotope": "115In", "quadrupole_coupling_size_MHz": 105, "highest_NQR_line_MHz": 17.2}, "Al": {"Vzz_1e21_V_per_m2": 1.84, "asymmetry": 0.29, "Vzz_axis": "towards a neighbouring O", "isotope": "27Al", "quadrupole_coupling_size_MHz": 6.52, "highest_NQR_line_MHz": 1.93}, "O1": {"Vzz_1e21_V_per_m2": -3.51, "asymmetry": 0.62, "isotope": "17O", "quadrupole_coupling_size_MHz": 2.17, "highest_NQR_line_MHz": 0.613}, "O2": {"Vzz_1e21_V_per_m2": -5.34, "asymmetry": 0.82, "isotope": "17O", "quadrupole_coupling_size_MHz": 3.31, "highest_NQR_line_MHz": 0.901}, "O3": {"Vzz_1e21_V_per_m2": -2.23, "asymmetry": 0.41, "isotope": "17O", "quadrupole_coupling_size_MHz": 1.38, "highest_NQR_line_MHz": 0.402}, "O4": {"Vzz_1e21_V_per_m2": 5.46, "asymmetry": 0.47, "isotope": "17O", "quadrupole_coupling_size_MHz": 3.38, "highest_NQR_line_MHz": 0.975}, "O5": {"Vzz_1e21_V_per_m2": -2.32, "asymmetry": 0.18, "isotope": "17O", "quadrupole_coupling_size_MHz": 1.44, "highest_NQR_line_MHz": 0.428}}}, "ground_state": {"method": "r²SCAN", "program": "dft", "energy_above_hull_meV_per_atom": 56, "magnetic_order": "none"}, "notes_on_the_results": {"notes": ["By Löwdin's projections, Al's p orbital along the axis of Vzz holds 0.44 electrons, and the two across it 0.43 each on average. These counts move charge from anions to cations, so they compare only between sites with like neighbours, and to about 0.03 electron. In our tests an imbalance of under 0.2 electron followed the gradient poorly.", "Where the asymmetry is near 1, Vzz's sign and axis say little."]}, "run_times": {"this_property": ["r²SCAN single point with electric field gradients (18 atoms, 180 k-points): 30 s on 4 vCPUs (AMD EPYC).", "r²SCAN single point (18 atoms, 180 k-points): 37 s on 4 vCPUs (AMD EPYC).", "Together these used 4.5 vCPU-minutes."]}}